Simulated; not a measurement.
{"formula": "KBS4O12Cl4", "space_group": "Cc", "property": "orbital make-up of the electronic states", "method": {"name": "r²SCAN, with Löwdin's projections of the states", "program": "our DFT code", "known_error": "In our tests on 61 crystals, our DFT code and VASP agreed within 0.05 eV on a centre and 1 point on a share nine times in ten, but another choice of orbitals often changes a share by 10 to 60% of itself, and typically moves a centre by 0.1 eV, or by 0.3 for an early metal's d and 0.7 for a metal's p."}, "notes": ["Our DFT code projects the states on free atoms' orbitals, made orthogonal by Löwdin's method, and our own script averages over energy, so counts and shares are approximate.", "A shell's centre is the mean energy of the middle 80% of its filled states, over all its element's atoms, and its marks are the means around their 10% and 90% points. Its count includes its share of the bonds, so a formally empty shell has one too.", "What a shell has below the lowest energy that is counted, as in the 2s bands of N, O and F, is left out, so its count can be short.", "Energies are from the valence-band top, and states are counted down to −12 eV, or −17 for K 3p. A shell may have gaps between its marks, so its centre is a mean and needn't be a level. Weight in a distant band can pull a mark far out, and the centre too.", "The shares of the highest filled and the lowest empty state are means over any states that are degenerate with them. Those within 0.3 eV can differ, since a flatter band nearby can outweigh that state.", "The rest of the states lies in shells that aren't named, such as most elements' outer s, or in no orbital, as between the atoms. At the lowest empty state it is so large that the named shells are a poor description. Most metals' empty p shells aren't projected on, so their neighbours' counts and shares take in part of that weight.", "The remaining notes are on the crystal's structure and ground state.", "The gap in r²SCAN is typically 20 to 30% too narrow, by our tests."], "values": {"filled_shells": {"K 3p": {"electrons_per_atom": 6.0, "centre_eV": -10.22, "lower_mark_eV": -10.3, "upper_mark_eV": -9.9}, "B 2p": {"electrons_per_atom": 1.1, "centre_eV": -7.66, "lower_mark_eV": -9.8, "upper_mark_eV": -3.3}, "S 3p": {"electrons_per_atom": 1.4, "centre_eV": -5.95, "lower_mark_eV": -8.5, "upper_mark_eV": -3.3}, "Cl 3p": {"electrons_per_atom": 5.1, "centre_eV": -1.26, "lower_mark_eV": -4.8, "upper_mark_eV": -0.2}, "O 2p": {"electrons_per_atom": 4.8, "centre_eV": -2.79, "lower_mark_eV": -7.2, "upper_mark_eV": -0.4}}, "shares_within_0.3_eV_of_the_valence_band_top_percent": {"Cl 3p": 51, "O 2p": 48, "the rest": 1}, "shares_within_0.3_eV_of_the_conduction_band_bottom_percent": {"Cl 3p": 31, "O 2p": 18, "S 3p": 16, "B 2p": 1, "the rest": 33}, "shares_of_the_highest_filled_state_percent": {"O 2p": 50, "Cl 3p": 49, "the rest": 1}, "shares_of_the_lowest_empty_state_percent": {"Cl 3p": 29, "O 2p": 17, "S 3p": 13, "the rest": 41}}, "structure": {"cell": {"a": 8.198, "b": 20.375, "c": 10.547, "beta": 108.9}, "sites": [["K", "4a", 0.0039, 0.0834, 0.0042], ["B", "4a", 0.0678, 0.3792, 0.9044], ["S", "4a", 0.1638, 0.3514, 0.6902], ["S", "4a", 0.3415, 0.0204, 0.3581], ["S", "4a", 0.3576, 0.4082, 0.1045], ["S", "4a", 0.4071, 0.2242, 0.4675], ["Cl", "4a", 0.0695, 0.1461, 0.6269], ["Cl", "4a", 0.1645, 0.246, 0.3521], ["Cl", "4a", 0.4298, 0.1751, 0.0608], ["Cl", "4a", 0.4723, 0.0465, 0.7881], ["O", "4a", 0.1126, 0.3986, 0.7859], ["O", "4a", 0.2183, 0.3608, 0.0199], ["O", "4a", 0.235, 0.0565, 0.2457], ["O", "4a", 0.2439, 0.2936, 0.7576], ["O", "4a", 0.2652, 0.0136, 0.9428], ["O", "4a", 0.2453, 0.39, 0.6153], ["O", "4a", 0.3407, 0.4155, 0.2343], ["O", "4a", 0.3687, 0.4652, 0.029], ["O", "4a", 0.4004, 0.1895, 0.5829], ["O", "4a", 0.4555, 0.1782, 0.3689], ["O", "4a", 0.4866, 0.064, 0.4475], ["O", "4a", 0.5045, 0.2835, 0.4829]], "relaxed_in": "r²SCAN", "starting_structure": "a calculated one from the Materials Project"}, "ground_state": {"method": "r²SCAN", "program": "our DFT code", "energy_above_hull_meV_per_atom": 5, "magnetic_order": "none"}, "notes_on_the_results": {"notes": ["The highest energy at which K 3p holds most of the states is −10.12 eV, and the next band begins 0.30 eV above that."]}, "run_times": {"this_property": ["Our DFT code, r²SCAN single point with density of states (44 atoms, 48 k-points, 384-point k-mesh for the density of states): 5.5 min on 16 vCPUs (AMD EPYC)."]}}